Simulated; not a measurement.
{"formula": "CuTh2(PO4)3", "space_group": "C2/c", "property": "refractive index and optical absorption", "method": {"name": "r²SCAN by independent particles, moved to HSE06's gap, without excitons, local fields, phonons or spin–orbit coupling", "program": "dft", "known_error": "In our tests on 54 crystals with direct gaps over 1.2 eV, it missed the refractive index measured below the gap by 3% on average, while Abbe numbers were about a quarter too high, and absorption near the edge was often only half the measured."}, "notes": ["The remaining notes are on the crystal's structure and ground state.", "r²SCAN puts Cu's and Ag's filled d levels too high, so such a compound's gap is typically 0.8 to 1.5 eV too narrow, and can close."], "structure": {"cell": {"a": 22.249, "b": 6.758, "c": 7.059, "beta": 109.77}, "sites": [["Cu", "4a", 0, 0, 0], ["Th", "8f", 0.1398, 0.3535, 0.1239], ["P", "4e", 0, 0.3571, 0.25], ["P", "8f", 0.1813, 0.182, 0.6685], ["O", "8f", 0.0351, 0.2219, 0.1424], ["O", "8f", 0.0523, 0.4837, 0.3923], ["O", "8f", 0.1451, 0.0128, 0.1123], ["O", "8f", 0.1522, 0.3144, 0.7971], ["O", "8f", 0.1718, 0.3123, 0.4807], ["O", "8f", 0.2484, 0.3544, 0.2168]], "relaxed_in": "r²SCAN", "starting_structure": "a measured one from the Crystallography Open Database"}, "values": {"refractive_index_at_long_wavelengths": 1.74, "electronic_permittivity": 3.02, "refractive_index_at_589_nm": 1.76, "refractive_index_at_589_nm_by_polarisation": {"at 11° from c": 1.75, "along b": 1.76, "at 31° from a": 1.77}, "birefringence_at_long_wavelengths": 0.017, "birefringence_at_589_nm": 0.016, "abbe_number": 52, "onset_of_direct_absorption_at_1_per_μm_eV": 5.05, "onset_above_band_gap_eV": 0.16, "onset_of_direct_absorption_at_10_per_μm_eV": 5.86, "direct_absorption_at_589_nm_per_μm": 0, "efficiency_of_an_ideal_solar_cell_0.5_μm_thick_by_direct_absorption_percent": 0.0}, "ground_state": {"method": "r²SCAN", "program": "dft", "energy_above_hull_meV_per_atom": 0, "magnetic_order": "none"}, "notes_on_the_results": {"notes": ["Every transition is moved up by 1.53 eV, which makes the least direct gap 4.89 eV, as in HSE06. That is also its band gap.", "The transition across r²SCAN's least direct gap, at Γ, is forbidden or nearly so: its Kane energy 2|p|²/m is under 0.01 eV. The first transition at that point whose mean Kane energy is 1 eV or more lies 2.86 eV higher.", "Some polarisation reaches 1 per μm at 5.01 eV, and at 5.37 eV all of them do, a spread of 0.36 eV. The first polarisation lies at 5° from c and the last along b, 90° apart.", "Up to 12 eV, the mean ε₂, smoothed, has peaks of 0.74 at 6.0 eV, 2.4 at 7.9 eV and 2.6 at 9.3 eV.", "The onsets share the error of HSE06's gap. In our tests on crystals other than halides to which it gave 4 to 6 eV, HSE06 missed 14 measured band gaps by 0.4 eV on average, nearly always too narrow, and 28 edges of absorption by as much, either way."]}, "run_times": {"this_property": ["HSE06 single point with band energies (36 atoms, 15 k-points, bands at 5 k-points): 44 s on 16 vCPUs (AMD EPYC).", "r²SCAN single point with independent-particle optics, 2 runs (36 atoms, 32 k-points): 23 s (1 k-point for the optics, 104 empty bands) and 8.5 min (155 empty bands) on 16 vCPUs (AMD EPYC).", "Together these used 2.6 vCPU-hours."]}}